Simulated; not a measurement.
{"formula": "InPaV2O8", "space_group": "I-4", "property": "relaxed structure and formation energy", "method": {"name": "r²SCAN", "program": "dft", "known_error": "On compounds of Pa to Cm in our tests, with or without rVV10, it missed over 50 measured formation enthalpies by 0.07 to 0.08 eV per atom and 147 volumes by 2.2% on average. Its competing phases and elements may have used any of our builds. Put on one zero, their energies agreed within 0.13 meV per atom in nine of ten, but about one magnetic run in fifty ended in another state."}, "notes": ["A learned potential took the relaxation's first steps, and DFT finished it. No distortion of lower symmetry was looked for, except any that an order of spins or orbitals brings, so the crystal may be unstable against one.", "The values with spin–orbit coupling rest on a further run, with no atom moved and the spins started along c. All the others leave it out. With Pa to Cm we haven't tested the coupling's effect on the formation energy against measurement, and it can differ much between functionals and between programs.", "The hull is built from a list of measured and predicted phases of these elements, in the same method. Most of those were relaxed by a learned potential and then loosely by DFT, which in a few left the potential's cell as it was.", "In our tests the cohesive energies of 22 transition metals missed by 0.4 eV per atom on average, and a compound carries its elements' errors in proportion.", "In our tests the cohesive energies of Th to Cm missed by up to 1 eV per atom.", "A label such as V1 counts that element's sites, in the structure's order.", "Our list of phases has no other structure of this formula, so none was compared.", "Few compounds of Pa have been made, so a missing competing phase is likelier than usual.", "Protactinium has no stable isotope, so this crystal is radioactive.", "r²SCAN can choose the wrong magnetic order, or give one to a crystal that really has none."], "caution": "Some of these results are doubtful; see the notes after them.", "values": {"formation_energy_eV_per_atom": -2.763, "energy_above_hull_meV_per_atom": 66, "cohesive_energy_eV_per_atom": 6.17, "band_gap_eV": 0.27, "gap_is_direct": true, "least_direct_gap_eV": 0.27, "density_g_per_cm3": 6.91, "volume_Å3_per_atom": 11.52, "magnetic_order": "ferromagnetic", "kind_of_order_is_decided_in_this_method": true, "net_moment_μB_per_formula_unit": 2.0, "formation_energy_with_spin_orbit_eV_per_atom": -2.771, "band_gap_with_spin_orbit_eV": 0.27, "dimensions_of_bonding": 3, "is_polar": false, "nearest_neighbours_Å": {"V–O": 1.8, "In–O": 2.22, "Pa–O": 2.22}, "neighbours": {"In": "8 O (4 at 2.22 and 4 at 2.37 Å) [InO₈ triangular dodecahedron]", "Pa": "8 O (4 at 2.22 and 4 at 2.37 Å) [PaO₈ triangular dodecahedron]", "V1": "4 O at 1.81 Å [VO₄ tetrahedron, angles 104 to 121°]", "V2": "4 O at 1.80 Å [VO₄ tetrahedron, angles 104 to 122°]", "O1": "1 V at 1.80 Å, 1 Pa at 2.22 Å and 1 In at 2.37 Å", "O2": "1 V at 1.81 Å, 1 In at 2.22 Å and 1 Pa at 2.37 Å"}, "shortest_distances_of_other_pairs_Å": {"In–V": 3.56, "Pa–V": 3.56, "In–Pa": 3.71, "V–V": 3.71}, "lowest_mixture_of_other_formulas": [{"formula": "V5O9", "space_group": "P-1", "share_of_atoms": 0.333, "formation_energy_eV_per_atom": -2.67}, {"formula": "Pa2O5", "space_group": "R-3m", "share_of_atoms": 0.292, "formation_energy_eV_per_atom": -3.848, "structure_is_from": "our own calculations"}, {"formula": "InVO4", "space_group": "Cmcm", "share_of_atoms": 0.286, "formation_energy_eV_per_atom": -2.281, "structure_is_from": "the Materials Project"}, {"formula": "In2O3", "space_group": "Ia-3", "share_of_atoms": 0.089, "formation_energy_eV_per_atom": -1.851, "structure_is_from": "the Materials Project"}], "energy_above_that_mixture_meV_per_atom": 66}, "structure": {"cell": {"a": 5.03, "c": 10.928}, "sites": [["In", "2a", 0, 0, 0], ["Pa", "2c", 0, 0.5, 0.25], ["V", "2b", 0, 0, 0.5], ["V", "2d", 0, 0.5, 0.75], ["O", "8g", 0.1713, 0.2387, 0.83], ["O", "8g", 0.1746, 0.7408, 0.4185]], "relaxed_in": "r²SCAN", "before_relaxation": {"source": "a calculated one from the Alexandria database", "space_group": "I-4", "cell": {"a": 5.098, "c": 11.057}, "sites": [["In", "2a", 0, 0, 0], ["Pa", "2c", 0, 0.5, 0.25], ["V", "2b", 0, 0, 0.5], ["V", "2d", 0, 0.5, 0.75], ["O", "8g", 0.1795, 0.2383, 0.8299], ["O", "8g", 0.1792, 0.7395, 0.4174]]}}, "notes_on_the_results": {"notes": ["Through its 8 O, In shares edges with 4 Pa, and corners with 8 V. Through its 8 O, Pa shares edges with 4 In, and corners with 8 V. Through its 4 O, each V shares corners with 4 In and 4 Pa.", "The formation energy is relative to tetragonal In, tetragonal Pa, bcc V and O₂ molecules.", "The band gap is direct, at Γ. Both edges of the gap belong to the majority spin. The conduction bands are as low at a point near k = (0.26, 0.37, 1), to within 0.01 eV. Here k is in the reciprocal axes of the conventional cell.", "Spin–orbit coupling changes the gap by at most a third, and on average narrows the direct gaps by under a third of the least one, so the bands are taken not to be inverted by it.", "Without a U, the gap in r²SCAN of a compound with moments on an open d shell can be several times too narrow."]}, "run_times": {"relaxation_and_ground_state": ["The learned potential PET-OMat, first guess at the structure, which DFT may not use (12 atoms): 6 s on 4 vCPUs (AMD EPYC).", "r²SCAN single point, 5 runs (12 atoms): from 8 s (128 k-points, light settings) to 36 s (288 k-points, spin-polarised) on 4 vCPUs (Intel Xeon), summing to 88 s.", "r²SCAN single point, 8 runs (spin-polarised): from 10 s (24 atoms, 64 k-points, light settings) to 2.2 min (48 atoms, 108 k-points) on 16 vCPUs (Intel Xeon), summing to 5.8 min.", "r²SCAN relaxation (12 atoms, 128 k-points, spin-polarised, 5 steps): 14 s on 16 vCPUs (Intel Xeon).", "r²SCAN single point with band energies, 2 runs (12 atoms, 432 k-points, spin-polarised): 8 s (bands at 13 k-points) and 30 s (bands at 146 k-points) on 16 vCPUs.", "r²SCAN single point with band energies (12 atoms, 75 k-points, bands at 18 k-points, spin-polarised): 16 s on 4 vCPUs (Intel Xeon).", "r²SCAN+SOC single point with band energies, 2 runs (12 atoms, 75 k-points): 12 s (bands at 18 k-points) and 12 s (with a search for the band edges over many further k-points) on 16 vCPUs.", "Together these used 2.0 vCPU-hours."]}}